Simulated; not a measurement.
{"step": "cyclo[CH2CH2CH2CHCHCH]* → chd* + H*", "abbreviations": {"chd": "1,3-cyclohexadiene, C6H8"}, "face": "RuAl(110)", "about": "Part of a network of reactions for the thermal atomic layer deposition of RuAl on itself. The slab was cut from the crystal at rev-vdW-DF2's lattice (a = 2.993 Å), and is 6.3 Å thick, with its lowest 50% of atoms held and Al and Ru outermost. In rev-vdW-DF2 its surface energy is 42% above that of the lowest face that was tried, (100), at chemical potentials midway between those of the film's equilibria with its two neighbouring solids. In rev-vdW-DF2's tests of this slab with Cl, CO and an adatom, a finer k-mesh than the energies' moved an energy of adsorption by up to 0.007 eV (0.4%), a wider cell (where the site was the same) by 0.01 eV (0.6%), and more held layers by 0.05 eV (2.7%), where the percentages are of those energies' mean size. The clean slab has no moment in rev-vdW-DF2, but r²SCAN+rVV10 has a magnetic state that is 1 meV an atom lower, which isn't used.", "method": "Plane-wave PAW DFT in our DFT code. rev-vdW-DF2 made the structures and vibrations, from starts that learned potentials proposed, and r²SCAN+rVV10, optB88-vdW and RPBE are single points on those structures. optB88-vdW is close kin to rev-vdW-DF2, so their agreement shows little, and RPBE has no dispersion, so it binds large fragments too weakly. A star marks what is adsorbed. Each fragment is alone in its cell on a clean face, where a film that grows is crowded and rough. Energies are electronic, with no zero-point energy unless they say so. The slab is Al32Ru32, with its lowest 32 atoms held, in a cell of 1.01 nm² by 25 Å, with a dipole correction. Its k-mesh is 2×2 shifted for structures and 3×3 for energies, which are extrapolated from a Gaussian smearing of 0.2 eV. Each energy had a search for lower electronic states. rev-vdW-DF2's also tested for a magnet, and the other methods have spin only where it found one. Wavenumbers are with the slab held still, so by the reduced mass the stretch of a bond to one of its atoms is too low, by up to about half where that atom is much the lighter. Reactants and products are each at their lowest found, and apart, from runs that aren't among those timed here. Atoms count as bonded within 1.22 times the sum of their covalent radii plus 0.1 Å, and hollows of different stacking aren't told apart.", "search": "The learned potential PET-MAD began 18 scans and 40 guesses with the bonds half made, and refined the lowest, which it also tried at 24 other places. Another learned potential climbed from 32 copies of the lowest tops. DFT tried 2 of the lowest paths, and a lower one may exist. Moves between sites and conformers are taken to be faster than the step. One calculator jumped between all these structures, which is the likely cause of any warning on its trajectory's energy.", "known_errors": ["Against 15 barriers of small molecules on Ru, Rh, Ir and NiAl, derived from measurements (three are those of functionals that match molecular beams, one of them RPBE), the mean absolute error was 0.41 eV (46% of the mean size) in rev-vdW-DF2, 0.50 (55%) in r²SCAN+rVV10, 0.35 (39%) in optB88-vdW and 0.16 (18%) in RPBE. On average rev-vdW-DF2 put the 7 from the gas 0.56 eV (77%) too low, the 5 splittings on the surface 0.29 eV (31%) too low and the 3 recombinations 0.28 eV (22%) too high. In rev-vdW-DF2, 29 differences between them of over 0.2 eV (0.87 on average) were 58% off, and 86% had the right sign. So rev-vdW-DF2 missed our pass mark (0.2 eV and 25%, with differences under 50% off and 85% right in sign). RPBE met it. Trends between faces are barely tested. No measured case had a halogen, a precursor or a large ligand, or was on Mo or a silicide.", "A random 162 steps were searched again on PET-MAD alone, about three times as hard and from another seed. In rev-vdW-DF2 its top was over 0.1 eV lower (about 14% of a typical barrier) in 24, and that much higher in 11. Only 10 of the lower ones were converged saddles that lead to the products, and those were at most 0.5 eV lower.", "As a test of the program alone, VASP made r²SCAN+rVV10 single points on the same structures for 1099 steps of smaller fragments without spin. Its barriers differed from our DFT code's by a mean 0.004 eV (0.6% of their mean size), and by at most 0.03."], "outcome": "The top is a saddle that was converged on DFT's forces, with a negative curvature along its mode. DFT relaxations from its two sides gave the structures before and after it. Those could stop at 0.05 eV/Å, so either may be a shelf and no true minimum.", "top_above_the_reactants_eV": {"rev-vdW-DF2": 0.19, "r²SCAN+rVV10": 0.2, "optB88-vdW": 0.24, "RPBE": 0.26, "range": "0.07 eV, 31% of their mean size (0.05 eV without RPBE)"}, "reaction_energy_eV": {"rev-vdW-DF2": -0.37, "r²SCAN+rVV10": -0.38, "optB88-vdW": -0.34, "RPBE": -0.26, "range": "0.12 eV, 36% of their mean size (0.04 eV without RPBE)", "signs": "agree"}, "rates": {"about": "By transition-state theory, at kT/h over the highest in free energy of the top and the two sides, with no tunnelling, diffusion or count of equivalent paths. Where two fragments meet, a constant is per site, and is to be multiplied by both coverages. The adsorbate's atoms vibrate harmonically on a rigid slab, with imaginary modes and those under 50 cm⁻¹ raised to that, which understates the entropy of what is loosely bound.", "°C": [200, 300, 400], "forward": {"rev-vdW-DF2_zero_point_change_to_the_top_eV": -0.1, "rev-vdW-DF2_prefactor_over_the_top_at_300_°C_per_s": "6.5e+12", "log10_rate_constant_per_s": {"rev-vdW-DF2": [11.7, 12.0, 12.2], "r²SCAN+rVV10": [11.6, 11.9, 12.1], "optB88-vdW": [11.3, 11.6, 11.8], "RPBE": [11.1, 11.4, 11.7], "range": [0.6, 0.6, 0.5], "range_without_RPBE": [0.4, 0.4, 0.4]}}, "backward": {"rev-vdW-DF2_zero_point_change_to_the_top_eV": 0.01, "rev-vdW-DF2_prefactor_over_the_top_at_300_°C_per_s": "4.6e+12", "log10_rate_constant_per_s": {"rev-vdW-DF2": [6.5, 7.6, 8.4], "r²SCAN+rVV10": [6.3, 7.4, 8.2], "optB88-vdW": [6.3, 7.5, 8.3], "RPBE": [7.0, 8.0, 8.7], "range": [0.7, 0.6, 0.5], "range_without_RPBE": [0.2, 0.2, 0.2]}}}, "in_rev-vdW-DF2": {"apart": {"cyclo[CH2CH2CH2CHCHCH]*": "C to 1 Ru (×2); C to 2 Ru; H to 1 Ru", "chd*": "C to 1 Ru (×4)", "H*": "H to 2 Ru"}, "along_the_path": {"before": {"eV_against_the_top_on_the_structures_mesh": -0.07, "parting_C5–H6_Å": 1.22, "bonded": "C to 1 Ru (×3); C to 1 Al and 1 Ru; H to 1 Ru"}, "top": {"eV_against_the_top_on_the_structures_mesh": 0.0, "parting_C5–H6_Å": 1.5, "bonded": "C to 1 Ru (×4); H to 1 Ru"}, "after": {"eV_against_the_top_on_the_structures_mesh": -0.5, "parting_C5–H6_Å": 2.36, "bonded": "C to 1 Ru (×4); H to 1 Al and 2 Ru"}}, "at_the_top": {"bonds_to_the_slab_Å": {"C1–Ru(s)": [2.22], "C3–Ru(s)": [2.27], "C5–Ru(s)": [2.28], "H6–Ru(s)": [1.68], "C14–Ru(s)": [2.28]}, "own_bonds_Å": {"C1–C3": 1.47, "C3–C5": 1.45, "C5–C8": 1.52, "C8–C11": 1.54, "C1–C14": 1.42, "C11–C14": 1.53}, "bader_charge_e": -0.51, "bader_charges_e": {"C1": -0.13, "C3": -0.2, "C5": -0.07, "C8": 0.05, "C11": 0.02, "C14": -0.13}, "work_function_eV": {"clean": 4.91, "with_it": 4.03}, "d_band_centre_of_the_bonded_atoms_when_clean_eV": -0.83, "largest_move_of_a_slab_atom_Å": 0.27, "wavenumbers_cm-1": "684i 72 90 118 207 224 322 344 402 451 503 542 577 731 782 808 855 876 885 926 975 981 1063 1113 1140 1147 1178 1206 1270 1302 1318 1352 1371 1408 1426 1448 1802 2729 2904 2933 2956 2979 2996 3038 3053", "structure_Å": "C1 0.00 0.00 2.19; H2 -1.05 0.01 2.51; C3 0.65 1.32 2.10; H4 -0.02 2.17 2.30; C5 2.03 1.48 2.52; H6 3.03 1.87 1.47; H7 2.23 2.44 3.01; C8 2.65 0.31 3.27; H9 2.36 0.46 4.32; H10 3.75 0.38 3.24; C11 2.21 -1.10 2.84; H12 2.31 -1.77 3.70; H13 2.95 -1.52 2.11; C14 0.77 -1.19 2.34; H15 0.22 -2.05 2.72; Ru(s) 0.17 -0.89 0.16; Ru(s) 1.92 1.60 0.24"}}, "run_times": ["a search for a fragment's poses with the learned potential PET-MAD (79 atoms): 338 s on 16 vCPUs (AMD EPYC).", "a search for a step's saddles with the learned potential PET-MAD (79 atoms): 1,327 s on 16 vCPUs (Intel Xeon).", "rev-vdW-DF2 search for a saddle and its ends in our DFT code, with the learned potential PET-MAD choosing the steps (79 atoms): 403 s on 16 vCPUs (AMD EPYC).", "rev-vdW-DF2 relaxation of a slab in our DFT code (64 atoms): 22 s on 16 vCPUs (AMD EPYC).", "rev-vdW-DF2 single point on a slab in our DFT code, with a search for lower electronic states, 3 runs (64 to 79 atoms): 15 to 615 s each on 16 vCPUs (AMD EPYC, Intel Xeon).", "r²SCAN+rVV10 single point on a slab in our DFT code, with a search for lower electronic states, 2 runs (64 to 79 atoms): 96 to 202 s each on 16 vCPUs (AMD EPYC, Intel Xeon).", "optB88-vdW single point on a slab in our DFT code, with a search for lower electronic states, 2 runs (64 to 79 atoms): 29 to 41 s each on 16 vCPUs (AMD EPYC, Intel Xeon).", "RPBE single point on a slab in our DFT code, with a search for lower electronic states, 2 runs (64 to 79 atoms): 24 to 57 s each on 16 vCPUs (AMD EPYC, Intel Xeon).", "searches for saddles and their ends with a learned potential, and not DFT (79 atoms): 17 s on one shared H100.", "rev-vdW-DF2 force constants of an adsorbate by finite differences in our DFT code, 3 runs (79 atoms): 305 to 440 s each on 16 vCPUs (AMD EPYC)."]}